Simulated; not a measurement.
{"formula": "InTiMoO6", "space_group": "P4_2nm", "property": "electric field gradients and quadrupole couplings", "method": {"name": "r²SCAN+U (U = 1.4 eV on Ti and 2.7 eV on Mo)", "program": "dft", "known_error": "In our tests on 74 crystals, none a known magnet or with a U, 83 quadrupole couplings lay typically 10% from the measured ones, but small ones can be far off, and in four salts with nearly degenerate d orbitals Fe's Mössbauer splittings were mostly 1.6 to 3 times too large."}, "notes": ["The gradients are for atoms at rest. Vzz is the tensor's principal value of largest size. A coupling is the size of eQVzz/h, for the isotope's tabulated quadrupole moment Q (Stone, IAEA, INDC(NDS)-0833, 2021). A site's number counts its element's sites in the structure's order.", "Spin–orbit coupling is left out, which can move the gradients at and beside In. In our tests it moved some heavy elements' by next to nothing, and Bi's in Bi₂Se₃ by over half.", "The gradients are those of the magnetic state, whose order, uneven filling of the orbitals or slight distortion can give a site a gradient or an asymmetry that the structure's symmetry forbids. Where it makes a site's atoms differ, the largest is given. An NQR line leaves out the hyperfine field of that order, which would split it.", "The remaining notes are on the crystal's structure and ground state.", "The gap in r²SCAN+U may be too narrow, but a U on Mo or W can also open a gap in a crystal that is really a metal.", "r²SCAN+U can choose the wrong magnetic order, or give one to a crystal that really has none.", "A U can give moments to a compound with one d electron that really has none, as it does the metal SrVO₃, and VO₂, whose ions really pair."], "caution": "Some of these results are doubtful; see the notes after them.", "structure": {"cell": {"a": 4.676, "c": 9.444}, "sites": [["In", "2a", 0, 0, 0], ["Ti", "2a", 0, 0, 0.339], ["Mo", "2a", 0, 0, 0.6665], ["O", "4c", 0.1833, 0.1833, 0.498], ["O", "4c", 0.2079, 0.2079, 0.8224], ["O", "4c", 0.2119, 0.2119, 0.1785]], "relaxed_in": "r²SCAN+U (U = 1.4 eV on Ti and 2.7 eV on Mo)", "starting_structure": "a calculated one from the Alexandria database"}, "values": {"sites": {"In": {"Vzz_1e21_V_per_m2": -6.99, "asymmetry": 0.96, "Vzz_axis": "at right angles to c (towards a neighbouring O)", "isotope": "115In", "quadrupole_coupling_size_MHz": 130, "highest_NQR_line_MHz": 20.0}, "Ti": {"Vzz_1e21_V_per_m2": -4.32, "asymmetry": 0.95, "isotope": "49Ti", "quadrupole_coupling_size_MHz": 25.8, "highest_NQR_line_MHz": 4.99}, "Mo": {"Vzz_1e21_V_per_m2": -3.76, "asymmetry": 0.96, "isotope": "95Mo", "quadrupole_coupling_size_MHz": 2.0, "highest_NQR_line_MHz": 0.532}, "O1": {"Vzz_1e21_V_per_m2": -3.49, "asymmetry": 0.91, "isotope": "17O", "quadrupole_coupling_size_MHz": 2.16, "highest_NQR_line_MHz": 0.58}, "O2": {"Vzz_1e21_V_per_m2": -4.48, "asymmetry": 0.11, "isotope": "17O", "quadrupole_coupling_size_MHz": 2.78, "highest_NQR_line_MHz": 0.83}, "O3": {"Vzz_1e21_V_per_m2": -3.6, "asymmetry": 0.82, "isotope": "17O", "quadrupole_coupling_size_MHz": 2.23, "highest_NQR_line_MHz": 0.608}}}, "ground_state": {"method": "r²SCAN+U", "program": "dft", "energy_above_hull_meV_per_atom": 30, "magnetic_order": "antiferromagnetic"}, "notes_on_the_results": {"notes": ["By Löwdin's projections, In's p orbital along the axis of Vzz holds 0.40 electrons, and the two across it 0.39 each on average. These counts move charge from anions to cations, so they compare only between sites with like neighbours, and to about 0.03 electron. In our tests an imbalance of under 0.2 electron followed the gradient poorly.", "Where the asymmetry is near 1, Vzz's sign and axis say little.", "The remaining notes are on the crystal's structure and ground state.", "The electrons with a U may settle in several states, and this is the lowest that a search found in this cell."]}, "run_times": {"this_property": ["r²SCAN+U single point with electric field gradients (36 atoms, 100 k-points, spin-polarised): 56 s on 16 vCPUs (AMD EPYC).", "r²SCAN+U single point (36 atoms, 100 k-points, spin-polarised): 78 s on 16 vCPUs (AMD EPYC).", "Together these used 36 vCPU-minutes."]}}